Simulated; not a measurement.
{"formula": "LuHCl", "space_group": "R-3m", "property": "vacancy", "of": {"defect": "H vacancy", "charge": 0}, "method": {"name": "r²SCAN+rVV10 supercell, relaxed in a fixed cell", "program": "dft", "known_error": "In 25 pure metals the vacancy's energy was 0.3 eV from the measured one on average and up to 1.1 eV off; no alloy or metallic compound was checked, and of magnetic compounds only two oxides, whose O vacancies were 0.3 and 0.9 eV too high."}, "notes": ["It is in a supercell of 48 atoms that repeats every 9.6 Å.", "Its cell was run without spin, so no moment was looked for.", "In the compound the chemical potential of H is at most its element's, and wherever it is lower, the vacancy costs less by as much."], "structure": {"cell": {"a": 3.61, "c": 26.827}, "sites": [["Lu", "6c", 0, 0, 0.1182], ["H", "6c", 0, 0, 0.1969], ["Cl", "6c", 0, 0, 0.3891]], "relaxed_in": "r²SCAN+rVV10", "starting_structure": "a calculated one from the Materials Project"}, "values": {"formation_energy_with_its_atom_put_in_its_element_eV": 0.7, "the_same_with_no_atom_moved_eV": 0.82, "element_as": "H₂ molecules", "change_of_net_moment_muB": null}, "ground_state": {"method": "r²SCAN+rVV10", "program": "dft", "energy_above_hull_meV_per_atom": 0, "magnetic_order": "none"}, "notes_on_the_results": {"notes": ["Relaxing moves the nearest atoms: 4 Lu by 0.06 Å inwards on average.", "A learned potential (PET-OMat) gave DFT its first guess, and found no other low minimum by pushing the atoms around this vacancy."]}, "run_times": {"this_property": ["The learned potential PET-OMat, relaxations of a supercell with a vacancy (47 atoms, 1 defect position): 33 s on 16 vCPUs (AMD EPYC).", "r²SCAN+rVV10 relaxation in a fixed cell, 2 runs (3×3×3 k-mesh, 4 steps): 52 s (48 atoms) and 54 s (47 atoms) on 16 vCPUs (Intel Xeon).", "r²SCAN+rVV10 single point, 3 runs: from 20 s (47 atoms, 3×3×3 k-mesh) to 3.9 min (47 atoms, 180 k-points) on 16 vCPUs, summing to 4.7 min.", "r²SCAN+rVV10 single point (6 atoms, 216 k-points): 12 s on 4 vCPUs (Intel Xeon).", "Together these used 1.9 vCPU-hours.", "Its runs, timed or not, include those on the perfect crystal, but not any shared ones behind its element's energy."]}}